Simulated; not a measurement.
{"formula": "MnPt9Sn2", "space_group": "P4/mmm", "property": "plasma frequency and Fermi velocity", "method": {"name": "r²SCAN", "program": "The DFT code and BoltzTraP2 26.3.1", "known_error": "In our tests on 28 metals, its plasma frequencies missed the measured ones by 13% in the median and were mostly too high, most of all in the magnets Fe and FeSn, at 1.7 and 2.6 times the measured."}, "notes": ["BoltzTraP2 interpolated the bands from 702 irreducible k-points. The sums over the Fermi surface are at 300 K, without spin–orbit coupling. The plasma frequency is Drude's, unscreened. All electrons are taken to have one mean free path λ, which isn't calculated. Correlations that make electrons heavier are left out.", "These are the figures of the magnetic order that is given, and can change much with that order.", "The remaining notes are on the crystal's structure and ground state.", "r²SCAN can give a metal moments that are too large, or that the real one lacks, and can choose the wrong order."], "values": {"plasma_frequency_eV": 3.28, "rms_fermi_velocity_1e5_m_per_s": 3.26, "resistivity_times_mean_free_path_1e-16_ohm_m2": 16.4, "lowest_plasma_frequency_eV": 2.64, "highest_plasma_frequency_eV": 3.56, "resistivity_times_mean_free_path_along_best_axis_1e-16_ohm_m2": 14.4, "resistivity_times_mean_free_path_along_worst_axis_1e-16_ohm_m2": 22.8, "spin_polarisation_of_current_percent": 26}, "structure": {"cell": {"a": 3.984, "c": 11.998}, "sites": [["Mn", "1a", 0, 0, 0], ["Pt", "1c", 0.5, 0.5, 0], ["Pt", "2e", 0, 0.5, 0.5], ["Pt", "2h", 0.5, 0.5, 0.3317], ["Pt", "4i", 0, 0.5, 0.1598], ["Sn", "2g", 0, 0, 0.3273]], "relaxed_in": "r²SCAN", "starting_structure": "a calculated one from the Alexandria database"}, "ground_state": {"method": "r²SCAN", "program": "dft", "energy_above_hull_meV_per_atom": 8, "magnetic_order": "ferromagnetic"}, "notes_on_the_results": {"notes": ["The plasma frequency is 3.56 eV in the ab plane and 2.64 along c, with a root mean square of 3.28.", "The resistivity times λ is 14.4 × 10⁻¹⁶ Ω m² in the ab plane and 22.8 along c, with a harmonic mean of 16.4.", "The mean plasma frequency is 2.60 eV for the majority spin and 1.99 eV for the minority spin, which add in squares. In these sums the two spins have 0.32 and 0.29 states per eV and atom, with root-mean-square velocities of 3.57 and 2.88 × 10⁵ m/s. With one relaxation time, the current's spin polarisation is 26%, in favour of the majority spin."]}, "run_times": {"this_property": ["r²SCAN single point with band energies, 8 runs (12 atoms, 648 k-points, spin-polarised): from 22 s (bands at 50 k-points) to 59 s (bands at 320 k-points) on 16 vCPUs (AMD EPYC), summing to 5.3 min.", "BoltzTraP2, band interpolation and Boltzmann transport, 4 runs (12 atoms, 18 bands): from 5 s (50 irreducible k-points) to 15 s (702 irreducible k-points) on 4 vCPUs (AMD EPYC), summing to 35 s.", "Together these used 88 vCPU-minutes."]}}